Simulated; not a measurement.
{"formula": "K3TlCl4", "space_group": "I4/mmm", "property": "electric field gradients and quadrupole couplings", "method": {"name": "r²SCAN+rVV10", "program": "dft", "known_error": "In our tests on 74 crystals, 83 quadrupole couplings of various elements lay typically 10% from the measured ones, and within 25% four times in five, though small ones can be far off."}, "notes": ["The gradients are for atoms at rest. Vzz is the tensor's principal value of largest size. A coupling is the size of eQVzz/h, for the isotope's tabulated quadrupole moment Q (Stone, IAEA, INDC(NDS)-0833, 2021). A site's number counts its element's sites in the structure's order.", "Spin–orbit coupling is left out, which can move the gradients at and beside Tl. In our tests it moved some heavy elements' by next to nothing, and Bi's in Bi₂Se₃ by over half.", "We haven't compared a gradient at Tl with measurement, so the known error doesn't cover it.", "The remaining notes are on the crystal's structure and ground state.", "Without spin–orbit coupling, the gap in r²SCAN+rVV10 of a halide of Tl or Pb is typically about 10% too narrow.", "With spin–orbit coupling a gap in r²SCAN+rVV10 is usually too narrow, so it needn't be nearer the real one than the gap without."], "structure": {"cell": {"a": 6.27, "c": 12.548}, "sites": [["K", "2a", 0, 0, 0], ["K", "4d", 0, 0.5, 0.25], ["Tl", "2b", 0, 0, 0.5], ["Cl", "4c", 0, 0.5, 0], ["Cl", "4e", 0, 0, 0.2455]], "relaxed_in": "r²SCAN+rVV10", "starting_structure": "a guess, made by putting other elements into another crystal's structure, and relaxing or resizing it with learned potentials"}, "values": {"sites": {"K1": {"Vzz_1e21_V_per_m2": -0.41, "asymmetry": 0.0, "isotope": "39K", "quadrupole_coupling_size_MHz": 0.602, "highest_NQR_line_MHz": 0.301}, "K2": {"Vzz_1e21_V_per_m2": 0.049, "asymmetry": 0.0, "isotope": "39K", "quadrupole_coupling_size_MHz": 0.072, "highest_NQR_line_MHz": 0.036}, "Tl": {"Vzz_1e21_V_per_m2": 2.95, "asymmetry": 0.0}, "Cl1": {"Vzz_1e21_V_per_m2": 2.07, "asymmetry": 0.08, "Vzz_axis": "at right angles to c (towards a neighbouring Tl)", "isotope": "35Cl", "quadrupole_coupling_size_MHz": 4.08, "highest_NQR_line_MHz": 2.04}, "Cl2": {"Vzz_1e21_V_per_m2": 0.79, "asymmetry": 0.0, "Vzz_axis": "along c (along its bonds to K and Tl)", "isotope": "35Cl", "quadrupole_coupling_size_MHz": 1.57, "highest_NQR_line_MHz": 0.784}}}, "ground_state": {"method": "r²SCAN+rVV10", "program": "dft", "energy_above_hull_meV_per_atom": 9, "magnetic_order": "none"}, "notes_on_the_results": {"notes": ["By Löwdin's projections, Cl1's p orbital along the axis of Vzz holds 1.82 electrons, and the two across it 1.93 each on average; Cl2's p orbital along the axis of Vzz holds 1.88 electrons, and the two across it 1.93 each on average. These counts move charge from anions to cations, so they compare only between sites with like neighbours, and to about 0.03 electron. In our tests an imbalance of under 0.2 electron followed the gradient poorly."]}, "run_times": {"this_property": ["r²SCAN+rVV10 single point with electric field gradients (8 atoms, 147 k-points): 13 s on 4 vCPUs (Intel Xeon).", "r²SCAN+rVV10 single point (8 atoms, 147 k-points): 16 s on 4 vCPUs (Intel Xeon).", "Together these used 1.9 vCPU-minutes."]}}